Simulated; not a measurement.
{"formula": "MnFe2F6", "space_group": "P4_2/mnm", "property": "relaxed structure and formation energy", "method": {"name": "r²SCAN+U (U = 1.7 eV on Mn and 2.5 eV on Fe)", "program": "dft", "known_error": "On oxides and halides with a U in our tests, it missed measured formation enthalpies by 0.03 eV per atom and volumes by 1% on average. Its competing phases and elements may have used any of our builds. Put on one zero, their energies agreed within 0.13 meV per atom in nine of ten, but about one magnetic run in fifty ended in another state."}, "notes": ["A learned potential took the relaxation's first steps, and DFT finished it. No distortion of lower symmetry was looked for, except any that an order of spins or orbitals brings, so the crystal may be unstable against one.", "The hull is built from a list of measured and predicted phases of these elements, in the same method. Most of those were relaxed by a learned potential and then loosely by DFT, which in a few left the potential's cell as it was.", "The energies of the metals with a U, and of O₂, F₂ and Cl₂, each have a shift that is fitted to measured formation enthalpies.", "In our tests on fluorides of Cr and Co, the method favoured the metal's higher valence by about 0.2 eV per metal atom, which bears on the energy above the hull.", "A label such as F1 counts that element's sites, in the structure's order.", "The formation energy is relative to Mn's fitted energy, Fe's fitted energy and F₂'s fitted energy.", "Our list of phases has no other structure of this formula, so none was compared.", "In our tests on five chlorides and bromides, the gap in r²SCAN with a U was up to 1.5 eV too narrow. We have tested no fluoride, whose gap may be several eV too narrow.", "r²SCAN+U can choose the wrong magnetic order, or give one to a crystal that really has none."], "caution": "Some of these results are doubtful; see the notes after them.", "structure": {"cell": {"a": 4.768, "c": 9.95}, "sites": [["Mn", "2a", 0, 0, 0], ["Fe", "4e", 0, 0, 0.3334], ["F", "4f", 0.3071, 0.3071, 0], ["F", "8j", 0.2986, 0.2986, 0.3322]], "relaxed_in": "r²SCAN+U (U = 1.7 eV on Mn and 2.5 eV on Fe)", "before_relaxation": {"source": "a calculated one from the Alexandria database", "space_group": "P4_2/mnm", "cell": {"a": 4.857, "c": 9.982}, "sites": [["Mn", "2a", 0, 0, 0], ["Fe", "4e", 0, 0, 0.3336], ["F", "4f", 0.3067, 0.3067, 0], ["F", "8j", 0.2989, 0.2989, 0.3318]]}}, "values": {"formation_energy_eV_per_atom": -2.674, "energy_above_hull_meV_per_atom": 2, "band_gap_eV": 2.86, "gap_is_direct": false, "least_direct_gap_eV": 2.94, "density_g_per_cm3": 4.12, "volume_Å3_per_atom": 12.57, "magnetic_order": "antiferromagnetic", "kind_of_order_is_decided_in_this_method": true, "net_moment_μB_per_formula_unit": 0.0, "dimensions_of_bonding": 3, "is_polar": false, "nearest_neighbours_Å": {"Fe–F": 2.01, "Mn–F": 2.07}, "neighbours": {"Mn": "6 F (2 at 2.07 and 4 at 2.15 Å) [MnF₆ octahedron, angles 78 to 102°]", "Fe": "6 F (2 at 2.01, 2 at 2.11 and 2 at 2.13 Å) [FeF₆ octahedron, angles 76 to 102°]", "F1": "1 Mn at 2.07 Å and 2 Fe at 2.11 Å", "F2": "2 Fe at 2.01 and 2.13 Å and 1 Mn at 2.15 Å"}, "shortest_distances_of_other_pairs_Å": {"Fe–Fe": 3.32, "Mn–Fe": 3.32}, "lowest_mixture_of_other_formulas": [{"formula": "FeF2", "space_group": "P4_2/mnm", "share_of_atoms": 0.667, "formation_energy_eV_per_atom": -2.537, "structure_is_from": "the Materials Project"}, {"formula": "MnF2", "space_group": "P4_2/mnm", "share_of_atoms": 0.333, "formation_energy_eV_per_atom": -2.953, "structure_is_from": "the Materials Project"}], "energy_above_that_mixture_meV_per_atom": 2}, "notes_on_the_results": {"notes": ["Through its 6 F, Mn shares edges with 2 Fe, and corners with 8 Fe. Through its 6 F, Fe shares edges with 1 Mn and 1 Fe, and corners with 4 Mn and 4 Fe (Fe–F–Fe 130°).", "The relaxed crystal is itself among the listed phases, one from Alexandria.", "Occupations of the d shells' natural orbitals, out of 1 for each spin, with U = 2.5 eV on Fe and 1.7 eV on Mn: Mn, majority 1.00 × 3, 0.99 × 2 and minority 0.08, 0.06, 0.03, 0.02 × 2; Fe, majority 1.00 × 4, 0.99 and minority 0.99, 0.10, 0.06, 0.03 × 2.", "The electrons with a U may settle in several states, and this is the lowest that a search found in this cell.", "The band gap is indirect, from A to Γ. The least direct gap lies at Γ."]}, "run_times": {"relaxation_and_ground_state": ["The learned potential PET-OMat, first guess at the structure, which DFT may not use (18 atoms): 7 s on 4 vCPUs (AMD EPYC).", "r²SCAN+U single point, 23 runs (spin-polarised): from 14 s (18 atoms, 75 k-points) to 31 s (36 atoms, 32 k-points, light settings) on 4 vCPUs (AMD EPYC), summing to 7.8 min.", "r²SCAN+U single point, 7 runs (spin-polarised): from 10 s to 18 s (both of those: 36 atoms, 32 k-points, light settings) on 16 vCPUs (AMD EPYC), summing to 99 s.", "r²SCAN+U search for the lowest filling of the orbitals, 2 runs (18 atoms, 18 k-points, spin-polarised, light settings): 14 s to 3.8 min each on 4 vCPUs (AMD EPYC).", "r²SCAN+U relaxation (18 atoms, 75 k-points, spin-polarised, 6 steps): 14 s on 16 vCPUs (AMD EPYC).", "r²SCAN+U single point with band energies, 2 runs (18 atoms, 192 k-points, spin-polarised): 14 s (bands at 15 k-points) and 22 s (bands at 67 k-points) on 16 vCPUs (AMD EPYC).", "Together these used 88 vCPU-minutes."]}}